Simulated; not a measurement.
{"formula": "LaYCr2O8", "space_group": "I-4m2", "property": "Bader charges", "method": {"name": "r²SCAN+U (U = 1 eV on Cr), with Bader's analysis of the density", "program": "our DFT code", "known_error": "In our tests on over 100 crystals, our DFT code's and VASP's mean charges of an element differed by 0.01 e in the median, and by about 0.3 e at most, in perchlorates, where our DFT code's match a calculation with all the electrons."}, "notes": ["A Bader charge is not an oxidation state: in a salt it's usually smaller, and in an alloy it also counts how the atoms share the space.", "Our own script averages the atoms' charges, and gives any maximum of the density on a bond between two like atoms of a non-metal or metalloid to those atoms.", "The remaining notes are on the crystal's structure and ground state.", "r²SCAN+U can choose the wrong magnetic order, or give one to a crystal that really has none."], "structure": {"cell": {"a": 7.286, "c": 6.361}, "sites": [["La", "2a", 0, 0, 0], ["Y", "2c", 0, 0.5, 0.25], ["Cr", "2b", 0, 0, 0.5], ["Cr", "2d", 0, 0.5, 0.75], ["O", "8i", 0.1857, 0, 0.6629], ["O", "8i", 0.3257, 0, 0.0745]], "relaxed_in": "r²SCAN+U (U = 1 eV on Cr)", "starting_structure": "a calculated one from the Alexandria database"}, "values": {"mean_charges_e": {"La": 2.24, "Y": 2.32, "Cr": 2.11, "O": -1.1}, "mean_basin_volumes_Å3": {"La": 17.3, "Y": 12.4, "Cr": 7.7, "O": 15.5}}, "ground_state": {"method": "r²SCAN+U", "program": "our DFT code", "energy_above_hull_meV_per_atom": 24, "magnetic_order": "ferromagnetic"}, "notes_on_the_results": {"notes": ["The remaining notes are on the crystal's structure and ground state.", "In our tests on oxides of tetravalent or pentavalent Cr, so narrow a gap in r²SCAN with a U was typically a quarter of HSE06's. So it may be several times too narrow, though the only one that we could set against measurement was too wide."]}, "run_times": {"this_property": ["Our DFT code, r²SCAN+U single point with Bader charges (12 atoms, 256 k-points, spin-polarised): 78 s on 4 vCPUs (AMD EPYC)."]}}